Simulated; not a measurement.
{"material": "amorphous P₁₁Se₈₉", "nominal_atomic_percent": {"P": 11.0, "Se": 89.0}, "how_its_cells_were_made": "A learned potential (a NEP) cooled 6 melts of about 100 atoms (starting temperature 1200 K) at 0.7 K/ps, under 0.3 GPa, and another, PET-MAD, annealed them. VASP, in r²SCAN+rVV10 without spin, then relaxed each glass's atoms and volume at 0 K. The melts were cooled under a load, which was chosen to bring six trial glasses near their measured densities. So fast a quench leaves more disorder than a real glass has, and the composition may really crystallise or unmix.", "cell": "Number 2 of 6. One cell's values scatter about the glass's.", "atoms_in_the_cell": {"P": 10, "Se": 88}, "structure": {"method": "A learned potential's quench, last relaxed in r²SCAN+rVV10 by our DFT code.", "cubic_cell_side_angstrom": 14.42, "positions_angstrom": {"P": [[3.85, 5.68, 9.98], [7.79, 7.55, 6.17], [4.06, 13.19, 3.05], [14.25, 1.89, 4.72], [5.19, 1.48, 14.06], [7.78, 1.18, 1.47], [8.31, 12.22, 10.17], [1.09, 6.78, 10.96], [0.93, 5.04, 12.37], [3.55, 11.98, 11.0]], "Se": [[12.53, 8.28, 1.19], [6.28, 4.71, 5.38], [6.52, 13.44, 9.57], [9.77, 6.39, 6.14], [2.32, 1.04, 12.31], [11.03, 2.32, 7.11], [7.26, 13.8, 2.65], [3.64, 8.52, 2.19], [5.29, 6.69, 8.57], [13.82, 11.85, 0.89], [1.86, 13.49, 2.71], [0.93, 13.09, 6.21], [8.22, 3.61, 8.94], [4.12, 11.21, 4.23], [13.47, 0.11, 5.96], [5.01, 0.46, 4.28], [3.52, 8.41, 5.71], [12.03, 2.28, 4.21], [1.08, 11.85, 4.24], [7.91, 10.25, 0.28], [8.93, 5.97, 12.09], [9.63, 13.45, 11.21], [3.28, 7.23, 11.54], [13.38, 4.08, 11.72], [1.68, 9.59, 1.42], [0.19, 11.73, 10.95], [4.79, 3.91, 10.57], [12.42, 12.37, 8.75], [10.44, 0.03, 14.19], [1.63, 1.84, 10.22], [4.67, 0.71, 11.99], [10.24, 11.27, 2.44], [11.63, 9.0, 8.3], [1.75, 5.58, 9.09], [7.37, 0.65, 13.73], [13.56, 10.03, 12.34], [9.21, 10.11, 12.75], [4.29, 6.6, 0.99], [11.67, 1.57, 12.97], [10.0, 1.3, 1.77], [0.44, 6.52, 14.0], [8.22, 1.32, 5.92], [12.21, 5.59, 10.33], [6.3, 10.64, 3.61], [14.2, 8.64, 5.82], [13.87, 8.44, 8.21], [10.29, 7.04, 8.35], [12.98, 13.54, 2.21], [5.79, 3.67, 14.06], [8.93, 9.38, 5.41], [10.52, 12.85, 7.38], [7.42, 11.15, 5.66], [0.66, 14.41, 9.21], [1.13, 5.23, 1.54], [3.08, 1.41, 5.31], [11.37, 5.0, 0.29], [8.6, 2.81, 4.14], [13.12, 3.21, 8.01], [0.11, 1.74, 1.01], [7.6, 10.18, 11.06], [1.92, 3.24, 0.68], [5.0, 11.67, 9.21], [9.15, 11.19, 8.32], [13.87, 0.79, 13.36], [10.0, 2.14, 9.24], [12.76, 14.33, 10.0], [1.53, 7.14, 5.56], [6.02, 7.26, 13.96], [12.2, 11.47, 13.5], [11.65, 12.47, 3.87], [4.39, 10.77, 12.76], [10.96, 7.03, 11.75], [3.07, 11.9, 14.34], [10.89, 8.99, 2.7], [0.02, 8.14, 2.55], [6.81, 2.26, 7.55], [9.59, 4.14, 13.55], [6.88, 6.7, 4.24], [0.18, 3.6, 6.21], [12.25, 4.67, 3.84], [3.02, 3.54, 4.29], [2.0, 10.58, 10.0], [5.1, 12.9, 1.1], [7.79, 8.0, 0.91], [10.47, 5.24, 2.52], [6.72, 3.15, 1.91], [3.99, 4.85, 5.97], [4.1, 8.64, 7.96]]}}, "density": {"method": "The volume that VASP's r²SCAN+rVV10 gave after the learned potential's quench.", "known_error": "It was about 4% under the measured density in 32 chalcogenide glasses and films.", "g_per_cm3": 4.02}, "thermal_conductivity": {"method": "Calculated by the harmonic theory of Allen and Feldman, in r²SCAN+rVV10 without spin, by our plane-wave PAW DFT code. That relaxed the cell's atoms again at its volume, to 0.003 eV/Å, and found its force constants by perturbation theory, at 300 eV and Γ. They were interpolated to 4×4×4 wavevectors, with the long-ranged forces of the Born charges. A mode's diffusivity sums its couplings to the others by the heat flux, and we gave that sum's delta function a Gaussian's standard deviation of 0.38 meV, which is four spacings of the lower half of the modes. The modes have Bose–Einstein statistics, and the structure is frozen at every temperature. Anharmonicity, the long free paths of sound waves, any electrons' heat and a film's interfaces are left out.", "known_error": "It usually reads low, and it failed its check on changes. For about 35 chalcogenide glasses and films at room temperature, it gave a median of about 0.75 of the measured value, and 0.6 to 1.15 for eight in ten. Most bulk selenides read about 0.7, as did Ge₂Sb₂Te₅, the best-measured film, while one laboratory's films and two Te-rich glasses mostly read high. It followed the changes among bulk Ge–Ga–Se glasses, but among like tellurides it did worse than assuming none. Other temperatures are unchecked, and many such glasses soften or crystallise below 600 K.", "at_300_k_w_per_m_k": 0.13, "along_x_y_and_z_at_300_k_w_per_m_k": [0.171, 0.107, 0.113], "by_temperature_w_per_m_k": {"100 K": 0.121, "150 K": 0.126, "200 K": 0.128, "250 K": 0.13, "300 K": 0.13, "400 K": 0.131, "500 K": 0.131, "600 K": 0.131}}, "dielectric_response": {"method": "Perturbation theory in r²SCAN+rVV10 by our DFT code, on one shifted k-point, with the ions' part from the harmonic modes at Γ. One soft mode can dominate that part in a cell.", "known_error": "These weren't checked against measurements, and defect levels in a quenched cell's gap can inflate them. In 99 chalcogenide cells the electronic constant was a median 6% above that of a method in VASP, and the static one 9%.", "electronic_dielectric_constant": 7.45, "static_dielectric_constant": 10.5, "mean_born_charges_e": {"P": 1.5, "Se": -0.17}}, "run_times": ["r²SCAN+rVV10 relaxation, perturbation theory with a field and Allen–Feldman sums in our DFT code (98 atoms): 983 s on 16 vCPUs (AMD EPYC)."]}